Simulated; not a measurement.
{"formula": "ThSiS", "space_group": "I4/mmm", "property": "Seebeck coefficient against doping and temperature", "of": {"carriers": "electrons"}, "method": {"name": "Boltzmann equation at a constant relaxation time, on r²SCAN's bands with spin–orbit coupling", "program": "The DFT code and BoltzTraP2 26.3.1", "known_error": "In our tests on six undoped semimetals at 300 K, it had the wrong sign in four, and missed the measured coefficients by 9 to 177 μV/K. In later tests with the DFT code on ScAs and WSi₂, whose bands overlap by over 1 eV, it had the right signs, and missed their small coefficients by up to 7 μV/K. Our only test on a doped crystal whose bands overlap by over 0.1 eV in r²SCAN was Cu₃SbSe₄, which is really a semiconductor, and there it missed measured coefficients by up to 340 μV/K."}, "notes": ["BoltzTraP2 interpolated the bands from 762 k-points that symmetry leaves distinct, and misses further points near the edges by about 9 meV.", "Each mass is that of one parabolic band with as many electrons and the same conductivity or Seebeck coefficient. Those are of the electrons alone, and count the undoped crystal's own among them.", "The values without an axis are for grains of all orientations side by side.", "While one sign of carrier conducts, the coefficient depends on how the relaxation time changes with energy, and not on its length. The second set of values has scattering in proportion to the density of states, which in doped crystals missed measurements by more, nearly always falling short, and sometimes had the wrong sign. Among undoped semimetals it had the measured sign in CoSi, NbP, NbAs, TaAs and ScAs, but on r²SCAN's bands not in Fe₂VAl.", "Doping only moves the Fermi level in the static crystal's bands, which is crude at 10²¹ per cm³. Phonon drag and polarons are left out, and whether the crystal can be so doped or so heated isn't calculated.", "The remaining notes are on the crystal's structure and ground state.", "A real form can lie above another if it is made at high pressure or temperature. DFT can also misrank two forms, as r²SCAN puts rutile above anatase, and hcp Co above bcc."], "caution": "Some of these results are doubtful; see the notes after them.", "structure": {"cell": {"a": 3.91, "c": 17.223}, "sites": [["Th", "4e", 0, 0, 0.137], ["Si", "4c", 0, 0.5, 0], ["S", "4e", 0, 0, 0.3117]], "relaxed_in": "r²SCAN", "starting_structure": "a calculated one from the Materials Project"}, "values": {"net_doping_per_cm3": [1e+18, 1e+19, 1e+20, 1e+21], "seebeck_coefficient_microvolt_per_K": {"300 K": [51, 51, 52, -56], "600 K": [61, 60, 58, -43], "900 K": [46, 46, 43, -22]}, "seebeck_coefficient_with_scattering_by_density_of_states_microvolt_per_K": {"300 K": [27, 27, 27, -9], "600 K": [40, 40, 38, -5], "900 K": [43, 43, 41, 8]}, "seebeck_coefficient_by_axis_microvolt_per_K": {"a": {"300 K": [53, 53, 55, -59], "600 K": [63, 63, 61, -44], "900 K": [49, 48, 45, -22]}, "c": {"300 K": [-8, -8, -8, -15], "600 K": [-16, -16, -16, -17], "900 K": [-23, -23, -23, -17]}}, "conductivity_over_relaxation_time_1e18_per_ohm_m_s": {"300 K": [200, 200, 180, 140], "600 K": [210, 210, 200, 180], "900 K": [240, 240, 230, 210]}, "conductivity_over_relaxation_time_by_axis_1e18_per_ohm_m_s": {"a": {"300 K": [290, 290, 270, 200], "600 K": [310, 310, 290, 250], "900 K": [350, 350, 340, 310]}, "c": {"300 K": [23, 23, 23, 28], "600 K": [23, 23, 23, 27], "900 K": [23, 23, 24, 27]}}, "undoped_seebeck_coefficient_microvolt_per_K": {"300 K": 51, "600 K": 61, "900 K": 46}, "undoped_seebeck_coefficient_with_scattering_by_density_of_states_microvolt_per_K": {"300 K": 27, "600 K": 40, "900 K": 43}, "undoped_seebeck_coefficient_by_axis_microvolt_per_K": {"a": {"300 K": 53, "600 K": 63, "900 K": 49}, "c": {"300 K": -8, "600 K": -16, "900 K": -23}}, "undoped_conductivity_over_relaxation_time_1e18_per_ohm_m_s": {"300 K": 200, "600 K": 210, "900 K": 240}, "undoped_conductivity_over_relaxation_time_by_axis_1e18_per_ohm_m_s": {"a": {"300 K": 290, "600 K": 310, "900 K": 350}, "c": {"300 K": 23, "600 K": 23, "900 K": 23}}, "undoped_carriers_of_each_sign_per_cm3": {"300 K": 3.9e+20, "600 K": 4.7e+20, "900 K": 5.9e+20}, "fermi_level_above_the_conduction_band_bottom_eV": {"300 K": [0.54, 0.55, 0.56, 0.7], "600 K": [0.55, 0.55, 0.57, 0.69], "900 K": [0.56, 0.56, 0.57, 0.68]}, "conductivity_mass_in_electron_masses": {"300 K": [0.34, 0.34, 0.32, 0.2], "600 K": [0.28, 0.28, 0.27, 0.21], "900 K": [0.25, 0.25, 0.24, 0.22]}, "seebeck_mass_in_electron_masses": {"300 K": [1.2, 1.3, 1.4, 2.4], "600 K": [1.5, 1.5, 1.6, 2.0], "900 K": [1.6, 1.6, 1.6, 1.7]}, "highest_power_factor_over_relaxation_time_1e10_W_per_m_K2_s": {"300 K": 44, "600 K": 32, "900 K": 9.9}, "doping_at_that_power_factor_per_cm3": {"300 K": 1e+21, "600 K": 1e+21, "900 K": 1e+21}, "seebeck_coefficient_at_that_power_factor_microvolt_per_K": {"300 K": -56, "600 K": -43, "900 K": -22}, "overlap_of_these_bands_eV": 0.67}, "ground_state": {"method": "r²SCAN", "program": "dft", "energy_above_hull_meV_per_atom": 8, "magnetic_order": "none"}, "notes_on_the_results": {"notes": ["The undoped crystal's own electrons and holes change the coefficient by 10 μV/K or more up to 10²¹ per cm³ at 300 K, up to 10²¹ at 600 K and up to 10²¹ at 900 K, and the second set's often at heavier doping and lower temperature too. Those values, of which some even have their sign reversed, hang on the overlap, and on giving electrons and holes the same relaxation time. r²SCAN can close a real gap. HSE06 gives these bands no gap.", "The bands have an overlap of 0.67 eV, against an overlap of 0.67 eV without spin–orbit coupling. A narrow gap or an overlap can change much with the method, and these results with it. r²SCAN puts empty f bands too low and filled ones too high, so these results would be unreliable if the narrow f bands of Th lay near a band edge, which this calculation doesn't tell.", "Within 0.3 eV of their bottom, the conduction bands have minima at the zone-boundary point k = (0, 0, 1) (one valley). Here k is in the reciprocal axes of the conventional cell. Valleys with a barrier of under 15 meV between them count as one.", "If the real crystal has a gap, even HSE06 may leave it too narrow or closed, since the structure was relaxed without one, which can move the bonds that set it.", "The undoped values hang on the overlap, and the coefficient above all on the assumption that electrons and holes have the same relaxation time.", "The highest power factor is sought among the dopings of 10¹⁷ to 10²¹ per cm³ that give the coefficient the carriers' own sign, and leave the Fermi level within 0.5 eV of the overlap. At 300, 600 and 900 K it is still rising at one of those limits. At 300, 600 and 900 K its coefficient is under 100 μV/K in size, so the carriers' own conduction of heat would leave a poor thermoelectric.", "The remaining notes are on the crystal's structure and ground state.", "The crystal lies 8 meV per atom above another structure of this formula, one from our own calculations in space group Imm2."]}, "run_times": {"this_property": ["r²SCAN+SOC single point with band energies, 4 runs (6 atoms, 512 k-points): from 9 s (bands at 48 k-points) to 49 s (bands at 273 k-points) on 16 vCPUs, summing to 1.8 min.", "BoltzTraP2, band interpolation and Boltzmann transport (6 atoms, 7 bands, 762 irreducible k-points): 32 s on 4 vCPUs (AMD EPYC).", "BoltzTraP2, band interpolation and search for valleys (6 atoms, 7 bands, 762 irreducible k-points): 26 s on 4 vCPUs (AMD EPYC).", "Together these used 33 vCPU-minutes."]}}